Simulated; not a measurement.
{"formula": "Rb2LiRhF6", "space_group": "Fm-3m", "property": "spin–orbit splittings at the band edges", "method": {"name": "r²SCAN with spin–orbit coupling", "program": "dft", "known_error": "In our tests on 11 semiconductors with no atom heavier than tellurium, r²SCAN's split-off energies were typically 5% under the measured ones (in Carrier and Wei, arXiv:cond-mat/0403409), while its gaps are usually too narrow, and its spin splittings have had only one test against measurement (Sakano et al., arXiv:1205.3005)."}, "notes": ["The bands, and so the gap, were made self-consistent with spin–orbit coupling, with no atom moved.", "The crystal has an inversion, which with time reversal keeps every level twofold, so no band's spins are split.", "The remaining notes are on the crystal's structure and ground state.", "In our tests on compounds of Rh, Ir, Pd, Pt or Au with oxygen or a halogen, the gap in r²SCAN was typically 30 to 50% narrower than HSE06's, which may itself be too wide."], "values": {"r²SCAN_gap_without_the_coupling_eV": 2.51, "r²SCAN_gap_with_the_coupling_eV": 2.41, "valence_top_at": "X", "conduction_bottom_at": "X", "valence_spin_splitting_meV": 0, "valence_spin_splitting_coefficient_α_eV_Å": 0, "conduction_spin_splitting_meV": 0, "conduction_spin_splitting_coefficient_α_eV_Å": 0}, "structure": {"cell": {"a": 8.216}, "sites": [["Rb", "8c", 0.25, 0.25, 0.25], ["Li", "4a", 0, 0, 0], ["Rh", "4b", 0.5, 0.5, 0.5], ["F", "24e", 0.2569, 0, 0]], "relaxed_in": "r²SCAN", "starting_structure": "a calculated one from the Materials Project"}, "ground_state": {"method": "r²SCAN", "program": "dft", "energy_above_hull_meV_per_atom": 0, "magnetic_order": "none"}, "notes_on_the_results": {"notes": ["Without the coupling, the valence edge at X has three levels within 263 meV. With it, the second pair of levels there lies 188 meV lower than the first, and the third 405 meV lower. The closest fit to one threefold level has a split-off energy of 232 meV, with the reverse of the coupling's sign in p orbitals. That doesn't count as a value, since unrelated levels can fit an energy so far under their spread by chance.", "Without the coupling, the conduction edge isn't a threefold level that lies clear of the other bands, so it gets no split-off energy."]}, "run_times": {"this_property": ["r²SCAN+SOC single point with band energies (10 atoms, 4×4×4 k-mesh, with a search for the band edges over many further k-points): 7 s on 16 vCPUs (AMD EPYC)."]}}